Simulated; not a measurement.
{"formula": "Tl2MnHf2S6", "space_group": "C2/m", "property": "Bader charges", "method": {"name": "r²SCAN, with Bader's analysis of the density", "program": "our DFT code", "known_error": "In our tests on over 100 crystals, our DFT code's and VASP's mean charges of an element differed by 0.01 e in the median, and by about 0.3 e at most, in perchlorates, where our DFT code's match a calculation with all the electrons."}, "notes": ["A Bader charge is not an oxidation state: in a salt it's usually smaller, and in an alloy it also counts how the atoms share the space.", "Our own script averages the atoms' charges, and gives any maximum of the density on a bond between two like atoms of a non-metal or metalloid to those atoms.", "The values leave out spin–orbit coupling.", "The remaining notes are on the crystal's structure and ground state.", "r²SCAN can choose the wrong magnetic order, or give one to a crystal that really has none."], "caution": "The crystal's structure or ground state is in some doubt; see the notes after the results.", "structure": {"cell": {"a": 6.412, "b": 11.126, "c": 7.886, "beta": 105.32}, "sites": [["Tl", "4g", 0, 0.1642, 0], ["Mn", "2c", 0, 0, 0.5], ["Hf", "4h", 0, 0.3332, 0.5], ["S", "4i", 0.2789, 0, 0.3141], ["S", "8j", 0.232, 0.1707, 0.6882]], "relaxed_in": "r²SCAN", "starting_structure": "a calculated one from the Alexandria database"}, "values": {"mean_charges_e": {"Tl": 0.67, "Mn": 1.29, "Hf": 2.26, "S": -1.19}, "mean_basin_volumes_Å3": {"Tl": 30.3, "Mn": 11.6, "Hf": 12.2, "S": 28.0}}, "ground_state": {"method": "r²SCAN", "program": "our DFT code", "energy_above_hull_meV_per_atom": 0, "magnetic_order": "antiferromagnetic"}, "notes_on_the_results": {"notes": ["The basins leave out 2% of the cell, where the density is under 0.001 electrons per bohr³.", "The remaining notes are on the crystal's structure and ground state.", "Without a U, the gap in r²SCAN of a compound with moments on an open d shell can be several times too narrow."]}, "run_times": {"this_property": ["Our DFT code, r²SCAN single point with Bader charges (22 atoms, 90 k-points, spin-polarised): 80 s on 16 vCPUs (Intel Xeon)."]}}